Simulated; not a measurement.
{"formula": "BiP", "space_group": "C2/m", "property": "optical response and colour of a metal", "method": {"name": "r²SCAN+rVV10", "program": "dft", "known_error": "In our tests on 21 metals, its reflectance near 633 nm missed the measured one by 4 percentage points in the median, but by 19 to 28 in copper, TiN and AuAl₂, and in an earlier test by 38 in VN."}, "notes": ["The spectrum is that of independent particles, without local fields or spin–orbit coupling. The free electrons' damping isn't calculated, but taken as 0.1 eV. The transitions between bands are smeared by 0.1 eV, and their lifetimes, which would smooth peaks and dips, are left out.", "The lowest plasmon is taken as the first energy at which ε₁ rises through zero with an ε₂ under 2, or under 5 if that zero is sharp. The strongest peak of energy loss can lie far higher. Over 8 eV ε₁ often grazes zero, so the plasmon can be many eV wide, and another zero could have counted. Its energy hasn't been tested against measurement."], "caution": "The crystal's structure or ground state is in some doubt; see the notes after the results.", "values": {"unscreened_plasma_energy_of_free_electrons_eV": 5.76, "least_unscreened_plasma_energy_over_polarisations_eV": 1.28, "polarisation_of_plasmon_and_onset": "in the direction in which the crystal conducts best", "lowest_plasmon_eV": 15.18, "interband_onset_eV": null, "reflectance_percent": {"450 nm": 45, "550 nm": 59, "633 nm": 64, "650 nm": 65}, "permittivity_at_633_nm": {"ε1": -3.6, "ε2": 11}, "interband_ε2": {"0.5 eV": 22, "0.75 eV": 15, "1 eV": 20, "1.25 eV": 14, "1.5 eV": 14, "2 eV": 9.8, "3 eV": 8.6, "5 eV": 8.6}, "plasmonic_quality_−ε1/ε2_at_633_nm": 0.34, "colour_CIELAB": {"L*": 81, "a*": -1, "b*": 13, "C*": 13}, "sunlight_absorbed_by_an_opaque_piece_percent": 36, "daylight_through_a_10_nm_film_percent": 37, "width_of_hyperbolic_range_eV": 1.22, "absorption_of_a_small_sphere_in_water_um2_per_um3": {"400 to 700 nm": 26, "700 to 1350 nm": 2.8}, "mean_interband_ε2_from_800_to_2500_nm": 16}, "structure": {"cell": {"a": 11.712, "b": 3.246, "c": 6.467, "beta": 109.99}, "sites": [["Bi", "4i", 0.0116, 0, 0.2526], ["P", "4i", 0.232, 0, 0.8769]], "relaxed_in": "r²SCAN+rVV10", "starting_structure": "a calculated one from the Alexandria database"}, "ground_state": {"method": "r²SCAN+rVV10", "program": "dft", "energy_above_hull_meV_per_atom": 80, "magnetic_order": "none"}, "notes_on_the_results": {"notes": ["A reflectance is a flat surface's at normal incidence, and the colour is that of its mirror reflection in daylight. They and ε are means over polarisations. The film is free-standing, and the sunlight is AM1.5G. The sphere is far smaller than the wavelength, and a value for a range is a mean over photon energy.", "The crystal is so anisotropic that the film is calculated from the whole tensor of ε, and not from its mean. The film's value is the daylight that passes through flat grains which are much wider than the wavelength, averaged over all their orientations, for unpolarised light that falls face on. A single crystal 10 nm thick would pass 32 to 47%, depending on its orientation. A film whose grains are far smaller than its thickness would pass 36%, by Bruggeman's effective medium. We haven't tested either model of the grains against a measured film, and grains of a size between them can give a value outside both.", "The free electrons' plasma energy is 5.76 eV (7.7 along b, 6.2 along c and 1.3 perpendicular to the bc plane). The plasmon is given for light polarised in the direction in which the crystal conducts best. That polarisation's ε₁ first rises through zero at 3.22 eV, but with an ε₂ of 5.7 that is too damped to count as a plasmon. The lowest zero that is sharp, or has little loss, is the plasmon at 15.18 eV.", "Up to 8 eV, the mean ε₂ of the transitions between bands has local peaks of 11 at 4.0 eV and 6.1 at 6.9 eV. For light polarised in the direction in which the crystal conducts best, the ε₂ of the transitions between bands is already over 1 at 0.3 eV, the lowest energy that is looked at, so no onset is given. A clear window, in which it stays under 1 just above the plasmon, is looked for only where the plasmon lies under 5 eV.", "At 633 nm, by axis, ε is −14 + 8.7i at 3° from c, −9.3 + 7.4i along b and 12 + 16i nearly perpendicular to the bc plane. Depending on the polarisation, the reflectance runs from 45 to 77%, a contrast of 32 points.", "The absorption of a small sphere of it in water has no strong, clear peak between 0.5 and 5 eV. The sphere's plasmon needs ε₁ near −3.5 and a small ε₂.", "From 0.34 eV to 1.56 eV the crystal is hyperbolic: ε₁ is negative for one polarisation and positive for another, and in both larger in size than ε₂. The loss matters least at 0.61 eV, where ε is −147 + 40i along b and 15 + 3.2i perpendicular to the bc plane. Its lower end is set by the positive ε₁, and just beyond it ε is 6.4 + 7.0i perpendicular to the bc plane. Its upper end is set by the positive ε₁, and just beyond it ε is 20 + 21i perpendicular to the bc plane.", "The remaining notes are on the crystal's structure and ground state.", "Another structure of this formula, one built by analogy with a form of BiSb, in space group R3m, lies 18 meV per atom below the crystal.", "Spin–orbit coupling takes the ground state's density of states at the Fermi level from 0.22 to 0.28 per eV per atom."]}, "run_times": {"this_property": ["r²SCAN+rVV10 single point with independent-particle optics (4 atoms, 525 k-points, 53 bands, k·p interpolation between the k-points): 1.7 min on 4 vCPUs (Intel Xeon)."]}}